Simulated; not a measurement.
{"formula": "TlFe2Cl6", "space_group": "C2", "property": "altermagnetism and spin splitting", "method": {"name": "r²SCAN+U+rVV10 (U = 2.5 eV on Fe)", "program": "dft", "known_error": "Its classing of a given order agreed with a second analysis for all 137 antiferromagnets in our tests, so it is as sure as the calculated order and structure."}, "notes": ["The values leave out spin–orbit coupling.", "The remaining notes are on the crystal's structure and ground state.", "In our tests on five chlorides and bromides, the gap in r²SCAN with a U was up to 1.5 eV too narrow.", "r²SCAN+U+rVV10 can choose the wrong magnetic order, or give one to a crystal that really has none.", "With a U, an order of the d orbitals can distort a crystal far more than it really does."], "structure": {"cell": {"a": 12.792, "b": 13.916, "c": 6.065, "beta": 97.38}, "sites": [["Tl", "2a", 0, 0, 0], ["Tl", "2b", 0, 0.2415, 0.5], ["Fe", "4c", 0.1905, 0.6966, 0.9885], ["Fe", "4c", 0.1939, 0.5296, 0.4711], ["Cl", "4c", 0.1007, 0.412, 0.2966], ["Cl", "4c", 0.1194, 0.8225, 0.8192], ["Cl", "4c", 0.1292, 0.0332, 0.482], ["Cl", "4c", 0.1327, 0.5588, 0.8258], ["Cl", "4c", 0.1363, 0.201, 0.9883], ["Cl", "4c", 0.1411, 0.6883, 0.3294]], "relaxed_in": "r²SCAN+U+rVV10 (U = 2.5 eV on Fe)", "starting_structure": "a calculated one from the Open Quantum Materials Database"}, "values": {"is_altermagnet": false, "largest_spin_moment_within_a_sphere_μB": 3.86, "best_other_order_less_best_altermagnet_meV_per_magnetic_atom": -1.1}, "ground_state": {"method": "r²SCAN+U+rVV10", "program": "dft", "energy_above_hull_meV_per_atom": 98, "magnetic_order": "antiferromagnetic"}, "notes_on_the_results": {"notes": ["In the calculated order, spins are opposed in all of the Fe1–Fe2 pairs at 3.73 Å and in all at 3.91 Å. An element's sites are numbered as they come in the structure. The real crystal's pattern can be another.", "It isn't an altermagnet, since a translation takes one spin's atoms to the other's, which makes the two spins' bands the same at every k-point. Of the orders that were searched, the best altermagnet lies 1.1 meV per Fe higher. That compares the best order of each sort on the structure and k-points of the search's rougher runs, and so leaves out what each gains by relaxing.", "The remaining notes are on the crystal's structure and ground state.", "The crystal's relaxation began in space group C2/c with 18 atoms in the primitive cell, and didn't keep that symmetry."]}}